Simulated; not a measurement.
{"formula": "(NH4)2TiF6", "space_group": "P-3m1", "property": "effective masses", "method": {"name": "r²SCAN+rVV10 without spin–orbit coupling or phonons, as the bare bands' conductivity masses, averaged over each edge's carriers at 300 K", "program": "The DFT code and BoltzTraP2 26.3.1"}, "notes": ["A carrier's mass is the harmonic mean over directions.", "The distance to the next band is the least at one k-point, among the states within 0.1 eV of the edge.", "Values are capped at 50 mₑ. A heavier mass is only rough, and the interpolation's noise can make it far too light.", "Coordinates of k are in the reciprocal axes of the conventional cell.", "The remaining notes are on the crystal's structure and ground state.", "In a crystal of molecules, the gap in r²SCAN+rVV10 was typically 35 to 45% narrower than by G₀W₀ in our tests."], "structure": {"cell": {"a": 5.73, "c": 4.751}, "sites": [["N", "2d", "1/3", "2/3", 0.2452], ["H", "2d", "1/3", "2/3", 0.0296], ["H", "6i", 0.4308, 0.5692, 0.3122], ["Ti", "1a", 0, 0, 0], ["F", "6i", 0.1561, 0.8439, 0.7763]], "relaxed_in": "r²SCAN+rVV10", "starting_structure": "a calculated one from the Materials Project"}, "values": {"electron_mass_mₑ": 30, "electron_masses_by_direction_mₑ": {"in the ab plane": 24, "along c": "over 50"}, "electron_density_of_states_mass_mₑ": 31, "effective_density_of_conduction_states_at_300_K_per_cm3": 4.3e+21, "conduction_bottom_at": "L", "distance_to_the_next_conduction_band_eV": 0.0, "hole_mass_mₑ": 18, "hole_masses_by_direction_mₑ": {"in the ab plane": 16, "along c": 21}, "hole_density_of_states_mass_mₑ": 34, "effective_density_of_valence_states_at_300_K_per_cm3": 4.9e+21, "valence_top_at": "near k = (0, 0.14, 0.3)", "distance_to_the_next_valence_band_eV": 0.0}, "ground_state": {"method": "r²SCAN+rVV10", "program": "dft", "energy_above_hull_meV_per_atom": 15, "magnetic_order": "none"}, "notes_on_the_results": {"notes": ["Electrons, whose edge lies at L: 23.9 mₑ in the ab plane and 56 along c, with a harmonic mean of 29.5. Their density-of-states mass, with all bands and valleys, is 30.9 mₑ. At the edge's own wavevector, the next band lies 0.11 eV higher. Among the states within 0.1 eV of the edge, that vertical distance falls to zero.", "The remaining notes are on the crystal's structure and ground state.", "The crystal lies 15 meV per atom above another structure of this formula, a measured one (COD 2107203) in space group P-3m1 too but with its atoms arranged differently."], "on_the_method": {"known_error": "We have no test on crystals of molecules or on bands as narrow as its electrons' and holes', whose masses depend strongly on the functional, and whose real carriers often hop as small polarons."}}, "run_times": {"this_property": ["r²SCAN+rVV10 single point with band energies, 4 runs (17 atoms, 80 k-points): from 9 s (bands at 56 k-points) to 13 s (bands at 196 k-points) on 16 vCPUs (Intel Xeon), summing to 40 s.", "r²SCAN+rVV10 single point with band energies (17 atoms, 80 k-points, bands at 1 k-point): 6 s on 4 vCPUs (Intel Xeon).", "BoltzTraP2, band interpolation and Boltzmann transport (17 atoms, 10 bands, 212 irreducible k-points): 7 s on 4 vCPUs (Intel Xeon).", "Together these used 12 vCPU-minutes."]}}